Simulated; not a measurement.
{"formula": "TbO2", "space_group": "Fm-3m", "property": "relaxed structure and ground state", "method": {"name": "r²SCANh", "program": "dft", "in_general": "The crystal is relaxed with density functional theory in a plane-wave PAW code, using r²SCANh, a hybrid of r²SCAN with a tenth of exact exchange, with spin. DFT starts from a learned potential's guess (PET-MAD or PET-OMat) where that lies near the starting structure, and from the starting structure too where the guess goes far. A few collinear magnetic orders are tried wherever a moment survives, and the relaxation keeps the starting symmetry unless such an order lowers it. All this is at 0 K, for perfectly ordered crystals, without zero-point energy, spin–orbit coupling, a Hubbard U or long-range dispersion forces. Here r²SCAN relaxes each crystal first and searches its magnetic orders. r²SCANh then relaxes it again on a coarser k-mesh, and its energy is corrected to the usual mesh by the change that r²SCAN shows between the two. That leaves an error of about 2 meV per atom in an insulator, and up to 20 in a metal. Where both functionals give a crystal no moments and a gap of over 0.15 eV, and r²SCAN shows that the coarser mesh displaces its structure, that is corrected in the same way.", "caveats": ["Its ground states have the 4f electrons of Tb in the valence, without multiplets, so a moment is a spin moment alone."]}, "values": {"volume_Å3_per_atom": 11.94, "density_g_per_cm3": 8.85, "formation_energy_eV_per_atom": -3.297, "band_gap_eV": 2.14, "least_direct_gap_eV": 2.21, "magnetic_order": "antiferromagnetic", "net_spin_moment_μB_per_formula_unit": 0.0, "largest_atomic_spin_moment_μB": 6.54}, "structure": {"cell": {"a": 5.232}, "sites": [["Tb", "4a", 0, 0, 0], ["O", "8c", 0.25, 0.25, 0.25]], "relaxed_in": "r²SCANh", "starting_structure": "a calculated one from the Materials Project", "before_relaxation": {"space_group": "Fm-3m", "cell": {"a": 5.472}, "sites": [["Tb", "4a", 0, 0, 0], ["O", "8c", 0.25, 0.25, 0.25]]}}, "notes_on_the_results": {"notes": ["Relaxed TbO₂: space group Fm-3m, 3 atoms in the primitive cell, 11.94 Å³ per atom, 8.85 g/cm³", "Neighbours: Tb has 8 O at 2.27 Å [TbO₈ cube]. O has 4 Tb at 2.27 Å. The shortest Tb–Tb distance is 3.70 Å.", "Formation energy: −3.297 eV per atom, from hcp Tb (space group P6_3/mmc, ferromagnetic in the lowest state that our search found in r²SCANh) and O₂ molecules.", "Tb's 4f electrons are in the valence, without spin–orbit coupling or multiplets, so its moment is a spin moment alone.", "Magnetism: antiferromagnetic, with no net moment. Spins are opposed in half of the Tb–Tb pairs at 3.70 Å and in all at 5.23 Å. The spins form alternating (111) layers, 3.0 Å apart. The moments within atomic spheres, whose radii are about 0.4 of each atom's shortest bond and so grow with it, are Tb ±6.54, O ±0.09 μB. r²SCAN searched the magnetic orders from five collinear starts, and its best with opposed spins was then relaxed in r²SCANh, as were parallel spins. In r²SCANh it lies 1.3 meV per Tb below them. In r²SCAN itself, the best order with opposed spins lies 7.2 meV per Tb below parallel spins.", "r²SCAN had relaxed the crystal to 12.16 Å³ per atom.", "Band gap (r²SCANh): 2.14 eV, indirect. The least direct gap is 2.21 eV. That is in the zone of the magnetic cell, which is twice as large as the crystal's primitive cell and folds its bands. On this structure r²SCAN's gap is 1.14 eV, and its least direct gap is 1.18 eV."]}, "run_times": {"this_calculation": ["The learned potential PET-OMat, first guess at the structure, which DFT may not use (3 atoms): 10 s on 4 vCPUs (Intel Xeon).", "r²SCAN single point, 14 runs (spin-polarised): from 3 s (3 atoms, 7×7×7 k-mesh, light settings) to 25 s (6 atoms, 500 k-points) on 4 vCPUs (Intel Xeon), summing to 2.5 min.", "r²SCAN relaxation (3 atoms, 432 k-points, spin-polarised, 8 steps): 23 s on 4 vCPUs (Intel Xeon).", "r²SCANh single point, 4 runs (spin-polarised): from 10 s (3 atoms, 128 k-points) to 19 s (6 atoms, 64 k-points) on 16 vCPUs, summing to 59 s.", "PBEsol+U single point, 4 runs (spin-polarised): from 2 s to 3 s (both of those: 3 atoms, 4×4×4 k-mesh) on 4 vCPUs, summing to 11 s.", "PBEsol+U search for the lowest filling of the orbitals, 2 runs (spin-polarised, light settings): 7 s (3 atoms, 4×4×4 k-mesh) and 21 s (6 atoms, 32 k-points) on 4 vCPUs (Intel Xeon).", "r²SCANh relaxation, 2 runs (spin-polarised, 4 steps): 36 s (3 atoms, 128 k-points) and 63 s (6 atoms, 64 k-points) on 16 vCPUs.", "r²SCAN single point with band energies, 2 runs (6 atoms, 500 k-points, spin-polarised): 26 s (bands at 49 k-points) and 29 s (bands at 100 k-points) on 4 vCPUs (Intel Xeon).", "r²SCANh single point with band energies (6 atoms, 108 k-points, bands at 5 k-points, spin-polarised): 44 s on 16 vCPUs (Intel Xeon).", "Together these used 72 vCPU-minutes."]}}